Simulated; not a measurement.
{"formula": "Ca2Pd2Sb", "space_group": "C2/c", "property": "surface energy and work function", "of": {"face": "(0 0 1)", "termination": "half a plane of Sb, with Ca at 0.79 Å beneath it as cut"}, "method": {"name": "r²SCAN on a slab", "program": "dft", "known_error": "In our r²SCAN tests, work functions were 0.2 eV too low on average and up to 0.7 (37 faces of 16 crystals), and five elements' mean surface energies within 21% of measurement; compounds' are untested."}, "notes": ["The surface stress is rough: in our test on one face of a metal, it went from 0.8 to 1.9 N/m with the mesh and the thickness.", "The cut leaves half of one plane on each side, and a face that ends in a whole plane can have very different values.", "The cut breaks 14.2 Ca–Pd (3.13 to 3.21 Å), 14.2 Ca–Sb (3.26 to 3.52 Å), 10.7 Ca–Ca (3.61 to 3.73 Å) and 7.1 Pd–Sb (2.71 to 2.76 Å) bonds per nm², for the two new faces together.", "The slab is bare and stoichiometric. A learned potential (PET-OMat) chose its cut and starting positions, from which r²SCAN relaxed it. A reconstruction may have been missed, and no other thickness was tried.", "The values leave out spin–orbit coupling."], "structure": {"cell": {"a": 9.951, "b": 5.66, "c": 8.228, "beta": 103.85}, "sites": [["Ca", "8f", 0.1506, 0.1478, 0.1516], ["Pd", "8f", 0.1309, 0.3744, 0.4918], ["Sb", "4e", 0, 0.6754, 0.25]], "relaxed_in": "r²SCAN", "starting_structure": "a calculated one, made by putting other elements into a structure from the Materials Project or the Crystallography Open Database and relaxing it with the learned potential PET-OMat", "slab": {"atoms": 40, "thickness_A": 16.0, "surface_cell": {"a": 5.66, "b": 9.95, "gamma": 90.0}}}, "values": {"surface_energy_J_per_m2": 0.98, "work_function_eV": 3.44, "tensile_surface_stress_averaged_over_directions_N_per_m": 0.9, "outer_atoms_move_out_from_slab_middle_A": {"Sb": -0.03}}, "ground_state": {"method": "r²SCAN", "program": "dft", "energy_above_hull_meV_per_atom": 34, "magnetic_order": "none"}, "notes_on_the_results": {"notes": ["Another cut of this face gives 1.0 J/m², as the mean of its two sides.", "Another cut of this face gives 0.98 J/m², as the mean of its two sides."]}, "run_times": {"this_property": ["The learned potential PET-OMat, first guess at the structure, which DFT may not use (10 atoms): 8 s on 4 vCPUs (Intel Xeon).", "The learned potential PET-OMat, screening and relaxations of candidate slabs, 3 runs (at most 112 atoms): from 52 s (1 face) to 3.5 min (15 faces) on 16 vCPUs (AMD EPYC), summing to 5.5 min.", "r²SCAN relaxation in a fixed cell, 6 runs (cell with vacuum): from 41 s (30 atoms, 35 k-points, 5 steps) to 3.6 min (40 atoms, 28 k-points, 5 steps) on 16 vCPUs, summing to 11 min.", "r²SCAN single point, 3 runs: from 3.7 min (10 atoms, 980 k-points) to 4.9 min (30 atoms, 70 k-points, cell with vacuum) on 4 vCPUs (Intel Xeon), summing to 12 min.", "r²SCAN single point, 8 runs: from 28 s (10 atoms, 960 k-points) to 3.8 min (20 atoms, 540 k-points) on 16 vCPUs, summing to 17 min.", "Together these used 9.9 vCPU-hours.", "These runs were for 6 cuts of its faces together."]}}